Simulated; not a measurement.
{"series": "Ti adatoms on metals' bcc (100) faces", "what_changes": "the substrate's metal", "about": "These values are gathered from the members' own records, and the series may have further members that aren't given here. A pair of members is compared in the methods that have both. The methods disagree on it if two put it in opposite orders, each by more than any stated margin, and it's otherwise too close to tell if one is within that margin. Signs are counted likewise. A percentage is null where the mean size is within the margin. Agreement between methods doesn't show that they're right.", "quantities": [{"quantity": "barrier for hopping, in the easiest direction, in eV", "methods_and_checks": ["Plane-wave PAW in the DFT code. Sites and paths were searched on a learned potential that was corrected to each member's first method, and were converged in every semilocal one, while any hybrid's values are single points. A barrier for hopping is the highest saddle on the lowest route that was found from the adatom's lowest site to a copy of it, less that site's energy. On flat faces, mostly of metals, r²SCAN+rVV10's barriers have a median error of 26% against 87 measurements, which misses our mark of 20%."], "members": [{"member": "Fe(100)", "note": "Its own record lists a doubt.", "RPBE": 0.38, "r²SCAN+rVV10": 0.49}, {"member": "Nb(100)", "note": "Its own record lists a doubt.", "r²SCAN+rVV10": 0.533, "PBEsol": 0.536, "RPBE": 0.514}, {"member": "Mo(100)", "note": "Its own record lists a doubt.", "PBEsol": 0.781, "r²SCAN+rVV10": 0.73, "RPBE": 0.8}, {"member": "Ta(100)", "r²SCAN+rVV10": 0.723, "PBEsol": 0.496, "RPBE": 0.591}, {"member": "W(100)", "note": "Its own record lists a doubt.", "r²SCAN+rVV10": 1.103, "PBEsol": 1.127, "RPBE": 1.105}], "agreement": {"margin": 0.02, "r²SCAN+rVV10 against RPBE": {"on_each_member's_sign": {"agree": 5, "disagree": 0}, "on_each_pair's_order": {"agree": 9, "disagree": 0, "too_close_to_tell": 1}, "mean_difference": 0.0378, "mean_absolute_difference_as_percent_of_the_mean_size": 9.8, "mean_absolute_difference_in_changes_between_members_as_percent_of_their_mean_size": 29.7}, "PBEsol against RPBE": {"on_each_member's_sign": {"agree": 4, "disagree": 0}, "on_each_pair's_order": {"agree": 5, "disagree": 1}, "mean_difference": -0.0175, "mean_absolute_difference_as_percent_of_the_mean_size": 5.2, "mean_absolute_difference_in_changes_between_members_as_percent_of_their_mean_size": 19.8}}}, {"quantity": "adsorption energy, in eV", "methods_and_checks": ["Plane-wave PAW in the DFT code. Sites and paths were searched on a learned potential that was corrected to each member's first method, and were converged in every semilocal one, while any hybrid's values are single points. An adsorption energy is from the clean slab and the free atom, and is negative where the atom binds. Against 26 measured adsorption energies of metal atoms, nearly all on metals, r²SCAN+rVV10's median error is 26% (0.53 eV; always guessing the measured median gives 15%), and it binds too strongly in 21. That misses our mark of 10%."], "members": [{"member": "Fe(100)", "note": "Its own record lists a doubt.", "RPBE": -4.828, "r²SCAN+rVV10": -4.555}, {"member": "Nb(100)", "note": "Its own record lists a doubt.", "r²SCAN+rVV10": -4.577, "PBEsol": -5.637, "RPBE": -4.512}, {"member": "Mo(100)", "note": "Its own record lists a doubt.", "PBEsol": -6.519, "r²SCAN+rVV10": -5.264, "RPBE": -5.305}, {"member": "Ta(100)", "r²SCAN+rVV10": -4.562, "PBEsol": -5.361, "RPBE": -4.386}, {"member": "W(100)", "note": "Its own record lists a doubt.", "r²SCAN+rVV10": -5.545, "PBEsol": -6.568, "RPBE": -5.394}], "agreement": {"margin": 0.02, "all methods": {"on_each_member's_sign": {"agree": 5, "disagree": 0}, "on_each_pair's_order": {"agree": 7, "disagree": 1, "too_close_to_tell": 2}}, "r²SCAN+rVV10 against RPBE": {"on_each_member's_sign": {"agree": 5, "disagree": 0}, "on_each_pair's_order": {"agree": 7, "disagree": 1, "too_close_to_tell": 2}, "mean_difference": -0.0156, "mean_absolute_difference_as_percent_of_the_mean_size": 2.9, "mean_absolute_difference_in_changes_between_members_as_percent_of_their_mean_size": 38.8}, "PBEsol against RPBE": {"on_each_member's_sign": {"agree": 4, "disagree": 0}, "on_each_pair's_order": {"agree": 6, "disagree": 0}, "mean_difference": -1.12, "mean_absolute_difference_as_percent_of_the_mean_size": 22.9, "mean_absolute_difference_in_changes_between_members_as_percent_of_their_mean_size": 20.1}}}]}